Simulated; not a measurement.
{"formula": "HfTiFeIr", "space_group": "F-43m", "property": "relaxed structure and formation energy", "method": {"name": "r²SCAN", "program": "dft", "known_error": "On magnetic metals in our tests, it missed measured formation enthalpies by 0.08 eV per atom and volumes by 2% on average. Its competing phases and elements may have used any of our builds. Put on one zero, their energies agreed within 0.13 meV per atom in nine of ten, but about one magnetic run in fifty ended in another state."}, "notes": ["A learned potential took the relaxation's first steps, and DFT finished it. No distortion of lower symmetry was looked for, except any that an order of spins or orbitals brings, so the crystal may be unstable against one.", "The values with spin–orbit coupling rest on a further run, with no atom moved and the spins started along c. All the others leave it out.", "The hull is built from a list of measured and predicted phases of these elements, in the same method. Most of those were relaxed by a learned potential and then loosely by DFT, which in a few left the potential's cell as it was.", "In our tests the cohesive energies of 22 transition metals missed by 0.4 eV per atom on average, and a compound carries its elements' errors in proportion.", "The states at the Fermi level are averaged over about 0.1 eV.", "Our list of phases has no other structure of this formula, so none was compared.", "r²SCAN puts the magnetic metals Cr, Fe and Co too low in energy beside many of their compounds, so one that has been made can seem unstable, most of all where that element is among its competing phases. In our tests, the formation energies of CoSb, Co₂P, Zr₂Co, HfCo₂, FeGe, FeSi and Cr₃Si lay about 0.1 to 0.2 eV per atom above measured ones, but those of Pt's alloys with Cr or Fe (CrPt₃, FePt, FePt₃ and Fe₃Pt) lay about as far below.", "r²SCAN can give a metal moments that are too large, or that the real one lacks, and can choose the wrong order."], "values": {"formation_energy_eV_per_atom": -0.628, "energy_above_hull_meV_per_atom": 47, "cohesive_energy_eV_per_atom": 6.34, "band_gap_eV": 0.0, "states_at_fermi_level_per_eV_per_atom": 0.4, "unenhanced_sommerfeld_coefficient_mJ_per_K2_per_mol_of_atoms": 0.95, "density_g_per_cm3": 12.67, "volume_Å3_per_atom": 15.54, "magnetic_order": "ferrimagnetic", "kind_of_order_is_decided_in_this_method": true, "net_moment_μB_per_formula_unit": 0.99, "formation_energy_with_spin_orbit_eV_per_atom": -0.637, "band_gap_with_spin_orbit_eV": 0.0, "states_at_fermi_level_with_spin_orbit_per_eV_per_atom": 0.41, "dimensions_of_bonding": 3, "is_polar": false, "nearest_neighbours_Å": {"Hf–Ir": 2.72, "Ti–Fe": 2.72}, "neighbours": {"Hf": "4 Ir at 2.72 Å, 4 Fe at 2.72 Å and 6 Ti at 3.14 Å", "Ti": "4 Fe at 2.72 Å, 4 Ir at 2.72 Å and 6 Hf at 3.14 Å", "Fe": "4 Ti at 2.72 Å, 4 Hf at 2.72 Å and 6 Ir at 3.14 Å", "Ir": "4 Hf at 2.72 Å, 4 Ti at 2.72 Å and 6 Fe at 3.14 Å"}, "lowest_mixture_of_other_formulas": [{"formula": "Ti2FeIr", "space_group": "Fm-3m", "share_of_atoms": 0.333, "formation_energy_eV_per_atom": -0.669, "structure_is_from": "the Materials Project"}, {"formula": "Hf3Ti2Ir3", "space_group": "P6_3/mcm", "share_of_atoms": 0.333, "formation_energy_eV_per_atom": -0.902, "structure_is_by_analogy": true}, {"formula": "HfFe2", "space_group": "Fd-3m", "share_of_atoms": 0.25, "formation_energy_eV_per_atom": -0.256, "structure_is_from": "the Materials Project"}, {"formula": "HfIr", "space_group": "Cmcm", "share_of_atoms": 0.083, "formation_energy_eV_per_atom": -1.053, "structure_is_by_analogy": true}], "energy_above_that_mixture_meV_per_atom": 47}, "structure": {"cell": {"a": 6.288}, "sites": [["Hf", "4a", 0, 0, 0], ["Ti", "4b", 0.5, 0.5, 0.5], ["Fe", "4c", 0.25, 0.25, 0.25], ["Ir", "4d", 0.75, 0.75, 0.75]], "relaxed_in": "r²SCAN", "before_relaxation": {"source": "a calculated one from the Alexandria database", "space_group": "F-43m", "cell": {"a": 6.291}, "sites": [["Hf", "4a", 0, 0, 0], ["Ti", "4b", 0.5, 0.5, 0.5], ["Fe", "4c", 0.25, 0.25, 0.25], ["Ir", "4d", 0.75, 0.75, 0.75]]}}, "notes_on_the_results": {"notes": ["The formation energy is relative to hcp Hf, ω-Ti (lower in r²SCAN than its usual form), ferromagnetic bcc Fe and fcc Ir."]}, "run_times": {"relaxation_and_ground_state": ["The learned potential PET-OMat, first guess at the structure, which DFT may not use (4 atoms): 8 s on 4 vCPUs (AMD EPYC).", "r²SCAN single point, 4 runs (4 atoms, spin-polarised): from 5 s (5×5×5 k-mesh) to 10 s (8×8×8 k-mesh, light settings) on 4 vCPUs (AMD EPYC), summing to 31 s.", "r²SCAN relaxation (4 atoms, 9×9×9 k-mesh, spin-polarised, 5 steps): 10 s on 4 vCPUs (AMD EPYC).", "r²SCAN relaxation, 2 runs (spin-polarised): 16 s (4 atoms, 15×15×15 k-mesh, 4 steps) and 18 s (8 atoms, 294 k-points, 5 steps) on 16 vCPUs.", "r²SCAN single point, 9 runs: from 5 s (4 atoms, 8×8×8 k-mesh, light settings) to 41 s (8 atoms, 720 k-points, spin-polarised) on 4 vCPUs (AMD EPYC), summing to 2.7 min.", "r²SCAN single point with band energies (4 atoms, 15×15×15 k-mesh, bands at 132 k-points, spin-polarised): 25 s on 4 vCPUs (AMD EPYC).", "r²SCAN single point with density of states (4 atoms, 13×13×13 k-mesh, spin-polarised): 16 s on 4 vCPUs (AMD EPYC).", "r²SCAN+SOC single point with density of states (4 atoms, 13×13×13 k-mesh): 29 s on 16 vCPUs (AMD EPYC).", "Together these used 34 vCPU-minutes."]}}